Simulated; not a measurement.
{"property": "core-level binding energies and their shifts (XPS)", "surface": "bare β-Si₃N₄(0001)", "species": "SiH2I2 (diiodosilane), after a reaction on the surface. It is split into H2ISi (bonded to the surface's N and Si) and I (bonded to the surface's Si). Within the adsorbate 1 I–Si bond opened.", "structure_from": "r²SCAN+rVV10 in our DFT code relaxed it, after a search with a learned potential. That search was for the whole adsorbate and met this product on the way, so other products may lie lower, and the barrier to it wasn't calculated. In that functional it lies at -3.84 eV from the clean slab and the free adsorbate.", "series": ["Core levels of the products of the adsorption of the disubstituted silanes, SiH2X2, on bare β-Si₃N₄(0001), changing the group X", "Core levels of the products of the adsorption of SiH2I2 on β-Si₃N₄(0001), changing how the surface is ended"], "slab": "The slab was cut from the bulk crystal, with five atomic planes. Its lowest layers are held at the bulk's places, and their cut bonds are capped with H. Its top was annealed with the learned potential PET-MAD-S 1.6, and r²SCAN+rVV10 then chose among several forms. Here its cell has 46 Si, 60 N, 20 H and 2 I in all, on 1.50 nm², which makes 0.67 of the added species per nm². This is the cleaved face, whose threefold Si and twofold N atoms have states in the gap. The crystal's own narrow channels run straight through the slab, to its held back. The clean face is metastable, as a rearranged form of a slab of 123 atoms lies about 1.5 eV lower in r²SCAN+rVV10.", "definition": "A binding energy is the energy that takes one electron out of that atom's core shell, with the other electrons relaxed and the nuclei held, as in the main line of an X-ray photoelectron spectrum (XPS). It counts from the clean face's vacuum level, with the substrate's own lines held where they are on the clean face, as spectra are aligned in practice. A measured spectrum counts from the sample's Fermi level, and so lies several eV lower, so it's the distances between the lines here, the substrate's included, that compare with one. A shift is this line less the other, so that a positive one is a higher binding energy. Its initial-state part is the change in the depth of the shell's Kohn–Sham level without a hole, and its final-state part is the rest, which is negative where the hole is better screened. Satellites, multiplets and vibrations are left out.", "method": "Plane-wave PAW DFT in VASP 6.6.1, in r²SCAN, HSE06 and PBEsol, all on that one structure, with a cutoff of 450 eV, real-space projectors, Gaussian smearing of 0.05 eV, the Γ point, and the Coulomb kernel cut off across the vacuum. The PAW files are Si_GW, N_GW, H and I. Each energy is the difference of two self-consistent total energies, with and without the hole (ΔSCF). The hole is spherical and has no spin, and the rest of the core is frozen. The runs have no spin. The electron leaves the slab. Our own classical correction turns the thin slab, with a hole in every cell, into a thick solid with one hole. It treats the hole as a charge in a layered dielectric (after Komsa and Pasquarello, Phys. Rev. Lett. 110, 095505, 2013), whose permittivity is the slab's own answer to a field in r²SCAN. With a hole the bands' fillings are held, with few or no empty bands, so VASP's warnings of too few bands and of their order are expected. The energy is minimised until a step gains under 3 meV, or for at most 16 steps (twice, if those still gain over 30), in PBEsol from the ground state's orbitals, and then in each other functional from the last one's. That aims at the state which grows out of the ground state, though where the hole pulls an empty level down, electrons can drift into it. Charges are Bader's, from critic2, and count the hole's own. They're only a rough guide to a shift, since a hole makes its atom's basin swell, and the border between two atoms of one element moves easily. So a species' gain of Bader electrons overstates what the hole draws from the slab, most of all where its atom is bonded to the surface. A bond here is a distance within about 0.4 Å of the sum of two covalent radii. For H that is 0.3 Å, so a line's fragment may be named without an H that bridges to the surface.", "scale": "The calculation gives only differences, so each functional is made to match one measured line of each element, which no shift depends on: Si 2p3/2 at 107.1 eV in SiH4 gas (our estimate from the 107.3 eV that Ozaki et al., 2016 give for Si 2p, which we take for the doublet's centre); I 3d5/2 at 627.56 eV in HI gas (as given by Beach, 1985); N 1s at 405.52 eV in NH3 gas (as given by Jana and Herbert, 2023).", "known_errors": "Our lab check was on OH, water and small molecules on oxides, half of them on TiO₂. r²SCAN missed 14 measured shifts between two lines of one element in one sample by 0.30 eV on average, or 11% of their mean size (HSE06 by 0.31 eV and PBEsol by 0.29 eV), and by 1.1 at most, and had the right sign in 14 of the 14 of 0.2 eV or more. It missed 4 distances between lines of unlike elements by 0.34 eV on average, or 0.16% (HSE06 by 0.26 eV and PBEsol by 0.53 eV), and by 0.5 at most. That met our own marks. It had no case like this one, with such a species on this sort of substrate, so these values' errors may be larger. On the molecules by which we chose the PAW files, r²SCAN's shifts differed on average from those of all-electron PySCF, whose whole core relaxes, by 0.18 eV for Si (7%; 6 molecules; 0.11 eV in the final-state part alone), 0.05 eV for I (1%; 3 molecules; 0.32 eV in the final-state part alone) and 0.04 eV for N (1%; 8 molecules; 0.02 eV in the final-state part alone). In tests on a few insulators and semiconductors, a line moved by 0.03 eV on average and 0.16 at most with the holes twice as far apart, at the same coverage (21 holes, in PBEsol); by 0.03 eV on average and 0.10 at most with a thicker slab (9 holes, in PBEsol); by 0.01 eV on average and 0.08 at most with a finer k-mesh (15 holes, in PBEsol); by 0.03 eV on average and 0.13 at most with a cutoff of 600 eV and exact projectors (9 holes, in r²SCAN). Between our thin slabs of one compound, the distance of the substrate's own lines from each other varies by up to about 0.4 eV (0.7 in SrTiO₃). No shift of a surface species from a free molecule was checked against measurements, and such a one also has the error of the face's vacuum level. The lines are for this coverage, and include the field of the species in the other cells. In three PBEsol tests outside metals, a quarter of the coverage moved a line by 0.14 to 0.37 eV, or 14 to 27% of the species' change to the vacuum level. A line also depends on its structure: bonds 0.02 Å shorter moved one molecule's Hf 4f by 0.22 eV.", "substrate": {"about": "Its own lines are of a hole on one atom near the clean slab's middle, which is only 3 Å under its outermost atoms, moved by their initial-state shifts to the mean of that element's atoms there.", "binding_energy_eV": {"Si 2p3/2": {"r²SCAN": 106.81, "HSE06": 106.81, "PBEsol": 106.73}, "N 1s": {"r²SCAN": 402.64, "HSE06": 402.66, "PBEsol": 402.81}}, "standard_deviation_of_those_atoms'_levels_in_r²SCAN_eV": {"Si": 0.15, "N": 0.25}, "electronic_permittivity_in_the_slab's_middle_in_r²SCAN": 4.3, "change_of_the_vacuum_level_from_the_clean_face's_in_r²SCAN_eV": -0.45}, "lines": [{"line": "Si 2p3/2", "atom": "Si1", "which_is": "Si in H2ISi, bonded to 2 H and I, and to N of the surface", "atoms_like_it_with_itself": 1, "bond_lengths_ang": {"H": [1.46, 1.47], "I": [2.52], "surface N": [1.72]}, "height_over_the_clean_face's_outermost_heavy_atom_ang": 1.2, "binding_energy_eV": {"r²SCAN": 107.27, "HSE06": 107.35, "PBEsol": 107.18}, "shifts": [{"from": "the substrate's own line", "eV": {"r²SCAN": 0.46, "HSE06": 0.54, "PBEsol": 0.45}, "initial-state_part_in_r²SCAN_eV": 0.48, "final-state_part_in_r²SCAN_eV": -0.02}, {"from": "free SiH2I2's Si bonded to 2 H and 2 I", "eV": {"r²SCAN": -0.76, "HSE06": -0.73, "PBEsol": -0.79}, "initial-state_part_in_r²SCAN_eV": 0.26, "final-state_part_in_r²SCAN_eV": -1.02}], "in_r²SCAN": {"bader_charge_without_and_with_the_hole_e": [2.61, 1.75], "species'_gain_of_bader_electrons_with_the_hole": 0.43, "correction_for_the_hole's_images_already_included_eV": 2.06}}, {"line": "I 3d5/2", "atom": "I2", "which_is": "I, bonded to Si of the surface", "atoms_like_it_with_itself": 1, "bond_lengths_ang": {"surface Si": [2.44]}, "height_over_the_clean_face's_outermost_heavy_atom_ang": 2.0, "binding_energy_eV": {"r²SCAN": 625.42, "HSE06": 625.43, "PBEsol": 625.47}, "shifts": [{"from": "free SiH2I2's I bonded to Si", "eV": {"r²SCAN": -1.22, "HSE06": -1.22, "PBEsol": -1.18}, "initial-state_part_in_r²SCAN_eV": -0.01, "final-state_part_in_r²SCAN_eV": -1.21}], "in_r²SCAN": {"bader_charge_without_and_with_the_hole_e": [-0.54, 0.11], "species'_gain_of_bader_electrons_with_the_hole": 0.32, "correction_for_the_hole's_images_already_included_eV": 2.1}}, {"line": "I 3d5/2", "atom": "I3", "which_is": "I in H2ISi, bonded to Si, and to Si of the surface", "atoms_like_it_with_itself": 1, "bond_lengths_ang": {"Si": [2.52], "surface Si": [2.68]}, "height_over_the_clean_face's_outermost_heavy_atom_ang": 2.2, "binding_energy_eV": {"r²SCAN": 626.57, "HSE06": 626.58, "PBEsol": 626.53}, "shifts": [{"from": "free SiH2I2's I bonded to Si", "eV": {"r²SCAN": -0.06, "HSE06": -0.06, "PBEsol": -0.12}, "initial-state_part_in_r²SCAN_eV": 1.38, "final-state_part_in_r²SCAN_eV": -1.44}], "in_r²SCAN": {"bader_charge_without_and_with_the_hole_e": [-0.5, 0.09], "species'_gain_of_bader_electrons_with_the_hole": 0.3, "correction_for_the_hole's_images_already_included_eV": 2.08}}, {"line": "Si 2p3/2", "atom": "Si4", "which_is": "surface Si bonded to 3 N, and to I of the species", "atoms_like_it_with_itself": 1, "bond_lengths_ang": {"N": [1.61, 1.75, 1.78], "species I": [2.68]}, "height_over_the_clean_face's_outermost_heavy_atom_ang": -0.3, "binding_energy_eV": {"r²SCAN": 107.04, "HSE06": 107.14, "PBEsol": 106.96}, "shifts": [{"from": "the substrate's own line", "eV": {"r²SCAN": 0.23, "HSE06": 0.32, "PBEsol": 0.24}, "initial-state_part_in_r²SCAN_eV": 0.45, "final-state_part_in_r²SCAN_eV": -0.22}], "in_r²SCAN": {"bader_charge_without_and_with_the_hole_e": [2.85, 2.52], "correction_for_the_hole's_images_already_included_eV": 1.91}}, {"line": "Si 2p3/2", "atom": "Si5", "which_is": "surface Si bonded to 3 N, and to I of the species", "atoms_like_it_with_itself": 1, "bond_lengths_ang": {"N": [1.73, 1.74, 1.78], "species I": [2.44]}, "height_over_the_clean_face's_outermost_heavy_atom_ang": -0.2, "binding_energy_eV": {"r²SCAN": 107.66, "HSE06": 107.71, "PBEsol": 107.55}, "shifts": [{"from": "the substrate's own line", "eV": {"r²SCAN": 0.85, "HSE06": 0.89, "PBEsol": 0.82}, "initial-state_part_in_r²SCAN_eV": 1.09, "final-state_part_in_r²SCAN_eV": -0.24}], "in_r²SCAN": {"bader_charge_without_and_with_the_hole_e": [2.85, 2.31], "correction_for_the_hole's_images_already_included_eV": 1.97}}, {"line": "N 1s", "atom": "N6", "which_is": "surface N bonded to 2 Si, and to Si of the species", "atoms_like_it_with_itself": 1, "bond_lengths_ang": {"Si": [1.74, 1.76], "species Si": [1.72]}, "height_over_the_clean_face's_outermost_heavy_atom_ang": -0.2, "binding_energy_eV": {"r²SCAN": 403.47, "HSE06": 403.48, "PBEsol": 403.59}, "shifts": [{"from": "the substrate's own line", "eV": {"r²SCAN": 0.83, "HSE06": 0.82, "PBEsol": 0.78}, "initial-state_part_in_r²SCAN_eV": 0.87, "final-state_part_in_r²SCAN_eV": -0.04}], "in_r²SCAN": {"bader_charge_without_and_with_the_hole_e": [-2.3, -1.73], "correction_for_the_hole's_images_already_included_eV": 1.96}}], "agreement_of_the_functionals": {"shifts_whose_sign_they_agree_on": 6, "shifts_whose_sign_they_disagree_on": 0, "other_shifts_within_0.1_eV_of_zero_in_one_or_more": 1, "their_mean_span": "0.07 eV, or 11% of the shifts' mean size"}, "clean_face's_top_atoms'_binding_energies_in_r²SCAN_eV": ["N bonded to 3 Si, 0.0 Å deep: 404.16", "Si bonded to 3 N, 0.5 Å deep: 107.24", "N bonded to 2 Si, 0.2 Å deep: 401.74", "Si bonded to 4 N, 1.6 Å deep: 106.64", "N bonded to 3 Si, 1.7 Å deep: 402.12", "N bonded to 3 Si, 1.7 Å deep: 402.98"], "structure": {"about": "In Å, with z along the outward normal. The atoms with lines are numbered, and the rest of the species and the slab's nearest atoms follow.", "cell_ang": [[13.158, 0.0, 0.0], [-6.579, 11.395, 0.0], [0.0, 0.0, 20.0]], "atoms": ["Si1 0.00 0.00 0.00", "I2 0.04 3.61 0.76", "I3 2.33 0.13 0.95", "Si4 3.42 0.11 -1.50", "Si5 -0.54 2.59 -1.38", "N6 0.05 0.96 -1.43", "H -0.88 0.59 1.03", "H -0.17 -1.44 -0.19", "N 4.32 1.45 -1.45", "N -0.06 3.37 -2.85", "N 2.33 -0.01 -2.86", "Si 0.61 0.16 -2.90", "N -2.31 2.40 -1.26", "N 4.33 -1.39 -1.25", "N -2.29 -2.36 -1.44", "N -0.09 -1.41 -2.88", "N 1.88 -2.80 -1.44", "Si 4.81 2.20 -2.84", "Si 3.27 0.02 -4.36", "Si -3.11 3.86 -1.69", "N 0.18 1.02 -4.35", "Si 3.47 -2.82 -1.69", "Si -0.53 2.61 -4.35", "Si 5.99 -1.42 -1.70", "Si 0.96 4.82 -2.84", "N -2.44 0.05 -2.94", "Si -3.16 0.99 -1.73", "Si -1.82 -1.59 -2.86", "N -2.30 5.22 -1.45", "Si 0.95 -2.80 -2.85", "N 1.94 4.90 -1.48", "N 4.27 1.43 -4.36"]}, "run_times": ["the ground state of a slab in VASP, in PBEsol and then r²SCAN and then HSE06, with its answer to a field (128 atoms): 953 s on 16 vCPUs (Intel Xeon).", "a core hole of a slab in VASP, in PBEsol and then r²SCAN and then HSE06, 6 runs (128 atoms): 546 to 837 s each on 16 vCPUs (AMD EPYC, Intel Xeon)."]}